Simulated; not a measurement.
{"formula": "Pr2(I2O6)(IO3)4", "space_group": "P2_1/c", "property": "refractive index and optical absorption", "method": {"name": "r²SCAN by independent particles, moved to HSE06's gap, without excitons, local fields, phonons or spin–orbit coupling", "program": "our DFT code", "known_error": "We have no test with 4f electrons held in the core, and in our tests on 54 other crystals with direct gaps over 1.2 eV, it missed the refractive index measured below the gap by 3% on average."}, "notes": ["Local fields, which are strong in a molecule or a molecular ion, would lower the index most along its bonds, and can halve the birefringence. If p, d or f levels of I form a band edge, spin–orbit coupling mixes them, which can brighten a weak or forbidden transition, though not one that parity forbids, and can shrink the spread between polarisations. The 4f electrons of Pr are held in the core, so every transition from or to them is missing, and the real crystal can absorb light below these onsets.", "The remaining notes are on the crystal's structure and ground state.", "Pr is calculated as trivalent, with its 4f electrons held in the core, so their moment and levels are left out. Its PAW file is pslibrary's, regenerated with an added f projector that was set by agreement with VASP.", "Pr's filled 4f level can really lie above the anions' bands, and narrow the gap greatly.", "The gap in r²SCAN is usually too narrow, unless a real 4f level lies inside it.", "The ground state's values with spin–orbit coupling are our DFT code's without it, plus the changes that VASP finds in r²SCAN, since our DFT code can't add it with our PAW files that hold 4f electrons in the core."], "caution": "Some of these results are doubtful; see the notes after them.", "values": {"refractive_index_at_long_wavelengths": 2.0, "electronic_permittivity": 4.02, "refractive_index_at_589_nm": 2.06, "refractive_index_at_589_nm_by_polarisation": {"along b": 2.0, "at 5° from c": 2.05, "nearly perpendicular to the bc plane": 2.11}, "birefringence_at_long_wavelengths": 0.099, "birefringence_at_589_nm": 0.111, "abbe_number": 28, "onset_of_direct_absorption_at_1_per_μm_eV": 4.94, "onset_above_band_gap_eV": 0.01, "onset_of_direct_absorption_at_10_per_μm_eV": 5.2, "direct_absorption_at_589_nm_per_μm": 0, "efficiency_of_an_ideal_solar_cell_0.5_μm_thick_by_direct_absorption_percent": 0.0}, "structure": {"cell": {"a": 8.903, "b": 5.961, "c": 16.915, "beta": 114.52}, "sites": [["Pr", "4e", 0.139, 0.2332, 0.0994], ["I", "4e", 0.07, 0.1865, 0.3501], ["I", "4e", 0.3598, 0.6378, 0.5227], ["I", "4e", 0.4161, 0.5909, 0.8012], ["O", "4e", 0.0606, 0.0507, 0.7046], ["O", "4e", 0.0912, 0.0869, 0.4564], ["O", "4e", 0.0948, 0.61, 0.6699], ["O", "4e", 0.1365, 0.5959, 0.4916], ["O", "4e", 0.3322, 0.5895, 0.8822], ["O", "4e", 0.3425, 0.1831, 0.2549], ["O", "4e", 0.3602, 0.0874, 0.9478], ["O", "4e", 0.3722, 0.5011, 0.1327], ["O", "4e", 0.4045, 0.0302, 0.1195]], "relaxed_in": "r²SCAN", "starting_structure": "a calculated one from the Materials Project"}, "ground_state": {"method": "r²SCAN", "program": "our DFT code", "energy_above_hull_meV_per_atom": 0, "magnetic_order_without_4f_moments": "none"}, "notes_on_the_results": {"notes": ["Every transition is moved up by 0.97 eV, which makes the least direct gap 4.92 eV, as in HSE06. That is also its band gap.", "The transition across r²SCAN's least direct gap, at Γ, is weak: its Kane energy 2|p|²/m is 0.88 eV, as a mean over polarisations. That is summed over the 2 transitions within about 0.03 eV of the lowest. The first transition at that point whose mean Kane energy is 1 eV or more lies 0.25 eV higher.", "Some polarisation reaches 1 per μm at 4.92 eV, and at 5.05 eV all of them do, a spread of 0.13 eV. The first polarisation lies at 21° from a and the last along b, 90° apart.", "Up to 12 eV, the mean ε₂, smoothed by 0.1 eV, has a peak of 5.3 at 6.1 eV.", "Spin–orbit coupling, which is left out, narrows the least direct gap by an estimated 0.09 eV, and may move the onsets by as much.", "The onsets share the error of HSE06's gap. In our tests on crystals other than halides to which it gave 4 to 6 eV, HSE06 missed 14 measured band gaps by 0.4 eV on average, nearly always too narrow, and 28 edges of absorption by as much, either way."]}, "run_times": {"this_property": ["Our DFT code, HSE06 single point with band energies (52 atoms, 8 k-points, bands at 6 k-points): 8.0 min on 32 vCPUs (AMD EPYC).", "Our DFT code, r²SCAN single point with independent-particle optics (52 atoms, 24 k-points, 12-point k-mesh for the optics, 420 bands, k·p interpolation between the k-points): 1.7 min on 16 vCPUs (AMD EPYC).", "Our DFT code, r²SCAN single point with independent-particle optics (52 atoms, 24 k-points, 1 k-point for the optics, 114 empty bands): 57 s on 16 vCPUs (AMD EPYC).", "Together these used 5.0 vCPU-hours."]}}